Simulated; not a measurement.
{"formula": "Ag2In2GeS6", "space_group": "Cc", "property": "surface energy and band edges", "of": {"face": "(1 1 0)", "terminations": ["half a plane of S, with half a plane of Ag at 1.08 Å and S at 1.27 Å beneath it as cut", "half a plane of Ag, with half a plane of S at 1.03 Å and 2 S at 1.30 Å beneath it as cut"]}, "method": {"name": "r²SCAN on a slab", "program": "dft"}, "notes": ["The cut isn't flat, but goes round some atoms.", "The cut breaks 7.1 Ag–S (2.56 to 2.74 Å) and 1.2 In–S (2.49 Å) bonds per nm², for the two new faces together.", "The slab's two sides differ, so its energy and stress are their means, and any pair of numbers is in the order of the terminations.", "The slab is bare and stoichiometric. A learned potential (PET-OMat) chose its cut.", "The remaining notes are on the crystal's structure and ground state.", "r²SCAN puts Cu's and Ag's filled d levels too high, so such a compound's gap is typically 0.6 to 1.1 eV too narrow, and can close."], "caution": "Some of these results are doubtful; see the notes after them.", "values": {"mean_surface_energy_J_per_m2": null, "ionisation_energy_eV": null, "electron_affinity_eV": null}, "structure": {"cell": {"a": 12.338, "b": 7.255, "c": 12.313, "beta": 109.51}, "sites": [["Ag", "4a", 0, 0.0888, 0], ["Ag", "4a", 0.1991, 0.2845, 0.6499], ["In", "4a", 0.0192, 0.4062, 0.3017], ["In", "4a", 0.3398, 0.0652, 0.9984], ["Ge", "4a", 0.2724, 0.235, 0.2431], ["S", "4a", 0.0085, 0.2613, 0.4812], ["S", "4a", 0.1985, 0.0065, 0.8007], ["S", "4a", 0.2005, 0.2579, 0.0542], ["S", "4a", 0.2207, 0.4841, 0.3175], ["S", "4a", 0.3929, 0.2243, 0.6142], ["S", "4a", 0.4608, 0.2405, 0.2961]], "relaxed_in": "r²SCAN", "starting_structure": "a calculated one from the Materials Project", "slab": {"atoms": 66, "thickness_A": 18.5, "surface_cell": {"a": 7.16, "b": 12.31, "gamma": 73.3}}}, "ground_state": {"method": "r²SCAN", "program": "dft", "energy_above_hull_meV_per_atom": 0, "magnetic_order": "none"}, "notes_on_the_results": {"notes": ["As cut, the slab has an electric field inside, from a polar cut or from charge that passes between its sides, and it wasn't relaxed. Another termination of this face needn't have one. Such a field tilts a slab's levels, and makes its energy depend on its thickness. So its figures are unreliable, and none is given as a value.", "The remaining notes are on the crystal's structure and ground state.", "Learned potentials relaxed some other structures of this formula and put them higher, and DFT didn't calculate them, so one may still be lower."], "on_the_method": {"known_error": "None applies, since it gives no value."}}, "run_times": {"this_property": ["The learned potential PET-OMat, first guess at the structure, which DFT may not use (22 atoms): 11 s on 4 vCPUs (AMD EPYC).", "The learned potential PET-OMat, screening and relaxations of candidate slabs, 6 runs (at most 128 atoms): from 59 s (1 face) to 8.8 min (14 faces) on 16 vCPUs, summing to 19 min.", "r²SCAN single point, 33 runs: from 11 s (22 atoms, 56 k-points) to 8.4 min (110 atoms, 32 k-points, cell with vacuum) on 16 vCPUs (AMD EPYC), summing to 83 min.", "r²SCAN single point, 6 runs (22 atoms): from 25 s (3×3×3 k-mesh) to 43 s (30 k-points) on 4 vCPUs (AMD EPYC), summing to 3.5 min.", "r²SCAN relaxation in a fixed cell, 5 runs (cell with vacuum): from 49 s (44 atoms, 6 k-points, 8 steps) to 2.9 min (66 atoms, 15 k-points, 6 steps) on 16 vCPUs (AMD EPYC), summing to 11 min.", "r²SCAN single point with band energies (88 atoms, 8 k-points, bands at 17 k-points, cell with vacuum): 3.1 min on 16 vCPUs (AMD EPYC).", "r²SCAN single point with band energies, 2 runs (22 atoms, bands at 1 k-point): 24 s (15 k-points) and 29 s (36 k-points) on 4 vCPUs (AMD EPYC).", "HSE06 single point (22 atoms, 36 k-points): 38 s on 32 vCPUs (AMD EPYC).", "Together these used 31 vCPU-hours.", "These runs were for 10 cuts of its faces together."]}}